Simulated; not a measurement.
{"material": "amorphous In₈₈Si₆Sn₆ oxide", "nominal_atomic_percent": {"In": 34.38, "O": 60.94, "Si": 2.34, "Sn": 2.34}, "how_its_cells_were_made": "The learned potential PET-MAD-S 1.6 cooled 6 melts of about 99 atoms (starting temperature 2900 to 3600 K) at 74 to 190 K/ps, with its pressure corrected to DFT's, to 45% of their starting temperature, and then to 300 K in a few ps. VASP, in r²SCAN+rVV10 without spin, then relaxed each glass's atoms and volume at 0 K. Springs kept the hot anions from pairing. So fast a quench leaves more disorder than a real glass has, and the composition may really crystallise or unmix.", "cell": "Number 1 of 6. One cell's values scatter about the glass's.", "atoms_in_the_cell": {"In": 34, "O": 61, "Si": 2, "Sn": 3}, "structure": {"method": "A learned potential's quench, last relaxed in r²SCAN+rVV10 by our DFT code.", "cubic_cell_side_angstrom": 10.967, "positions_angstrom": {"In": [[1.74, 10.62, 4.03], [7.06, 6.88, 3.15], [5.39, 1.6, 7.61], [0.57, 6.49, 2.59], [7.72, 7.09, 6.89], [10.87, 0.74, 1.01], [9.23, 1.88, 9.1], [4.57, 7.1, 7.81], [10.0, 5.28, 8.88], [1.92, 6.79, 10.12], [9.52, 8.59, 0.97], [6.85, 4.33, 8.57], [7.07, 7.29, 10.38], [6.3, 3.12, 2.91], [9.91, 8.22, 4.82], [6.39, 9.93, 1.6], [0.28, 3.05, 3.35], [4.32, 4.37, 10.52], [8.35, 10.52, 6.34], [2.19, 4.42, 7.82], [2.02, 8.88, 6.86], [3.48, 1.59, 1.27], [8.66, 3.33, 6.01], [4.97, 10.87, 4.34], [3.01, 2.57, 5.56], [1.73, 9.13, 1.16], [2.04, 1.23, 9.24], [3.79, 7.88, 4.23], [0.21, 1.13, 6.59], [1.16, 3.77, 0.4], [5.29, 4.64, 5.5], [10.5, 9.34, 8.83], [3.57, 4.92, 2.66], [7.26, 10.03, 9.07]], "O": [[3.23, 8.28, 10.92], [2.81, 5.36, 0.69], [6.53, 10.71, 7.26], [3.29, 7.16, 6.14], [10.37, 4.36, 1.54], [0.45, 9.69, 5.5], [0.1, 1.9, 10.24], [1.88, 2.36, 7.47], [9.75, 7.59, 2.78], [9.78, 1.8, 2.52], [5.75, 2.81, 9.84], [8.66, 8.75, 9.95], [3.46, 0.38, 2.95], [7.07, 3.79, 4.75], [1.12, 10.71, 7.97], [5.51, 0.86, 0.78], [4.28, 3.49, 4.08], [7.56, 0.93, 10.08], [9.19, 1.26, 5.29], [0.5, 10.26, 2.45], [9.22, 8.57, 6.93], [8.05, 7.0, 4.89], [0.39, 6.62, 4.82], [4.66, 3.44, 1.53], [1.55, 4.71, 2.99], [0.96, 7.87, 8.51], [10.38, 4.15, 4.94], [4.12, 0.62, 8.94], [4.53, 1.2, 5.79], [1.24, 1.62, 4.77], [7.28, 5.03, 2.19], [10.11, 2.73, 7.43], [6.65, 1.01, 3.41], [9.29, 10.96, 8.17], [3.25, 9.71, 5.17], [7.25, 7.94, 1.39], [0.89, 4.9, 9.66], [2.86, 2.81, 10.41], [4.32, 3.57, 7.13], [2.01, 4.5, 5.64], [2.62, 10.92, 0.07], [8.46, 10.45, 1.64], [7.26, 2.61, 7.51], [3.42, 5.72, 8.93], [5.0, 6.17, 3.74], [3.69, 8.92, 8.2], [10.91, 9.91, 10.87], [5.98, 5.79, 7.01], [6.06, 5.5, 10.11], [0.32, 5.44, 7.19], [6.52, 7.95, 8.41], [8.49, 5.24, 7.49], [5.52, 9.09, 3.36], [8.91, 6.18, 10.63], [5.83, 9.41, 10.56], [0.52, 7.38, 0.66], [8.69, 3.76, 9.83], [2.25, 7.88, 2.85], [7.41, 2.71, 1.04], [8.43, 9.76, 4.41], [1.44, 2.16, 1.77]], "Si": [[6.52, 1.85, 10.92], [0.52, 5.21, 5.6]], "Sn": [[3.98, 9.84, 9.9], [8.55, 4.49, 0.77], [8.61, 0.49, 3.4]]}}, "density": {"method": "The volume that VASP's r²SCAN+rVV10 gave after the learned potential's quench.", "known_error": "It was 4% from the measured density (root mean square) in 45 oxide glasses and dense films.", "g_per_cm3": 6.66}, "thermal_conductivity": {"method": "Calculated by the harmonic theory of Allen and Feldman, in r²SCAN+rVV10 without spin, by our plane-wave PAW DFT code. That relaxed the cell's atoms again at its volume, to 0.003 eV/Å, and found its force constants by perturbation theory, at 500 eV and Γ. They were interpolated to 4×4×4 wavevectors, with the long-ranged forces of the Born charges. A mode's diffusivity sums its couplings to the others by the heat flux, and we gave that sum's delta function a Gaussian's standard deviation of 1 meV, which is four spacings of the lower half of the modes. The modes have Bose–Einstein statistics, and the structure is frozen at every temperature. Anharmonicity, the long free paths of sound waves, any electrons' heat and a film's interfaces are left out.", "known_error": "It usually reads low, and it failed its check on films. For about 55 bulk oxide glasses at room temperature, it gave a median 0.8 of the measured value, and 0.65 to 1.1 for eight in ten. About a quarter of those were measured as diffusivities, which we multiplied by our own heat capacities. For 19 oxide and nitride films the median was 0.8 too, but that range was 0.5 to 1.6, and it predicted the changes between one laboratory's films no better than assuming none. In–Zn and In–Ga–Zn oxides read 0.45 to 0.75, and no oxide of Hf or Zr could be checked. Other temperatures are nearly unchecked, and the cold values can be much lower still, as Si₃N₄'s was at 100 K.", "at_300_k_w_per_m_k": 0.754, "along_x_y_and_z_at_300_k_w_per_m_k": [0.712, 0.747, 0.801], "by_temperature_w_per_m_k": {"100 K": 0.425, "150 K": 0.557, "200 K": 0.649, "250 K": 0.711, "300 K": 0.754, "400 K": 0.805, "500 K": 0.832, "600 K": 0.848}}, "dielectric_response": {"method": "Perturbation theory in r²SCAN+rVV10 by our DFT code, on a shifted 2×2×2 mesh, with the ions' part from the harmonic modes at Γ. One soft mode can dominate that part in a cell.", "known_error": "These weren't themselves checked against measurements. In 356 oxide cells both constants were a median 2% above those of a method in VASP, whose static constant erred by about 25% against measured oxides. That one was 1.6 to 1.8 times too high for five of nine films with much La or Zr, and only 0.4 to 0.6 of the four highest measured constants, those of Nb₂O₅, SrTa₂O₆, LaLuO₃ and a bismuth borate.", "electronic_dielectric_constant": 4.36, "static_dielectric_constant": 15.3, "mean_born_charges_e": {"In": 3.27, "O": -2.12, "Si": 3.4, "Sn": 3.82}}, "notes_on_the_results": {"remarks": ["1 of the 6 melts showed Bragg peaks at first, and ended amorphous only when cooled again, faster."]}, "run_times": ["r²SCAN+rVV10 relaxation, perturbation theory with a field and Allen–Feldman sums in our DFT code (100 atoms): 661 s on 16 vCPUs (AMD EPYC)."]}